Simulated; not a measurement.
{"title": "On SnF₄(001), one Sn atom takes 3 I in exchange for the surface's halide", "sort": "ligand exchange", "process": "A model of a step in thermal atomic layer etching. Materials and reagents are varied systematically, so this pair needn't be a known or workable etch.", "surface": "SnF₄(001). The reacting atom is one of the top Sn atoms, chosen for its low coordination. It starts with 6 F as neighbours, of which 2 F are terminal.", "notation": "Each energy is that of its equation's right side less the left, so it's negative where energy is released. What isn't in square brackets is a gas.", "series": [{"series": "On fluorides and fluorinated surfaces, a metal atom takes 3 I in exchange for the surface's halide", "what_changes": "the surface", "here": "SnF₄(001)"}, {"series": "On SnF₄(001), one Sn atom takes 3 of an anionic ligand in exchange for the surface's halide", "what_changes": "the ligand", "here": "I"}, {"series": "On SnF₄(001), one Sn atom takes one I after another", "what_changes": "their number", "here": 3}], "method": {"slab": "The slab was cut from the crystal, at r²SCAN+rVV10's lattice, as a stoichiometric and nonpolar one whose ending the learned potential PET-MAD chose. Both its sides were relaxed in r²SCAN+rVV10 before its lowest atoms were held. For this record DFT relaxed all but the 40 held atoms of the slab's 150 (Sn₃₀F₁₂₀), in a periodic cell of 12.84 by 12.84 Å at 90° (1.65 nm²) that is 30 Å high.", "dft": "Plane-wave PAW DFT in our DFT code, with a cutoff of 570 eV (around which the plane waves fade out), the Γ point alone, Gaussian smearing of 0.02 eV and a dipole correction. Each gas is one molecule in a box, at the same cutoff. Structures were converged on r²SCAN+rVV10's own forces, to 0.03 eV/Å unless a doubt says otherwise, by our optimiser, in which a learned potential only chooses the next point. Each energy is then a single point with a search for lower electronic states, magnetic ones included. The values in HSE06-D3(BJ), rev-vdW-DF2, RPBE and ωB97M-V are such single points on r²SCAN+rVV10's structures, and not those methods' own minima or saddles. RPBE has no dispersion term, so can put a state that dispersion binds, as it does a large adsorbed molecule, far too high.", "search": "Each changed surface was searched with the potential PET-MAD-S 1.6, learned from r²SCAN without spin, with D3(BJ) added, in 432 to 480 relaxations from random starts, short hot dynamics, ligands placed anew and hops of anions. Only forms in which every ligand is whole and bonded to the reacting atom, and no other metal atom has moved by over 1.6 Å, were counted. Those counts include a deeper search, from new starts and with more moves of anions, for the surface with 2 I on its Sn atom and 2 F fewer, the surface with 3 I on its Sn atom and 3 F fewer and the surface without its Sn atom and 4 F. The vacancy was also searched without the limit on moves, which gained 0.1 eV at most. Molecules' shapes and spins were searched with the learned potential OrbMol-v2. DFT relaxed the lowest one or few of each, and its own lowest is given. A lower form may exist.", "crystal": "The bulk crystal is SnF₄ in the space group I4/mmm, relaxed in r²SCAN+rVV10, with a 6×6×7 mesh of k-points."}, "known_errors": ["This sort missed our check against the temperatures at which chlorosilanes and TiCl₄ begin to etch fluoride powders, which tests only an order. Over 17 cases, the energy of an atom's whole removal from one flat face in r²SCAN+rVV10 put 28 of 38 like pairs (74%) in the measured order, where the mark was 75% and chance gives 50%. Those cases rest on seven slabs, and no other ligand or sort of surface was tested.", "A search with twice the effort and another seed led DFT to a form of one of the changed surfaces over 0.1 eV lower in 11 of 46 repeated cases (by up to 1.33 eV). Those repeats were made without any deeper search. On halides, slabs with 1.5 to 2.1 times the atoms changed 12 cases' energies by 0.076 eV on average (2.1% of their mean size), and by at most 0.22. VASP, on the same structures and where it found the same total moments, changed 26 cases' energies by 0.035 eV on average (1.3% of their mean size), and by at most 0.18. A finer k-mesh changed 24 cases' energies by 0.007 eV on average (0.2% of their mean size), and by at most 0.08.", "With two or more ligands on the atom, one search alone can miss a far lower form. ", "Molecules and crystals passed our check of the changes between like cases, against measured or tabulated enthalpies, which include the vibrations that these energies lack. r²SCAN+rVV10's mean errors, with their shares of the enthalpies' mean size, were 0.17 eV (5%) for 19 sublimations of halides, 0.10 eV (9%) for 13 gaseous dimers and adducts, 0.31 eV (33%) for 9 gas reactions that each exchange two to four F for Cl (half of it from InF₃ alone) and 0.33 eV (35%) for 4 reactions that form gaseous acetylacetonates. In the first two groups its values mostly lie above the enthalpies. On r²SCAN+rVV10's structures the four shares were 4, 8, 50 and 52% in HSE06-D3(BJ); 11, 10, 39 and 46% in rev-vdW-DF2; 43, 42, 41 and 53% in RPBE; 4, 5, 35 and 24% in ωB97M-V.", "Energies are electronic ones, extrapolated to no smearing, with no zero-point, thermal or entropy terms and no spin–orbit coupling. They hold for this slab and coverage, and the slab's size wasn't varied for this case.", "These are differences between minima. No barrier was calculated, nor any decomposition of the ligands, and each gas is the one written molecule, though some would condense or form larger ones."], "values": [{"quantity": "energy to take up the last ligand from its acid", "definition": "[the surface with 2 I on its Sn atom and 2 F fewer] + HI → [the surface with 3 I on its Sn atom and 3 F fewer] + HF", "eV": {"r²SCAN+rVV10": 0.16, "HSE06-D3(BJ)": -0.09, "rev-vdW-DF2": -0.25, "RPBE": -0.48, "ωB97M-V": 0.11}, "agreement": "The 4 methods with dispersion disagree on the sign, and span 0.41 eV, at least twice the size of r²SCAN+rVV10's value. RPBE, without dispersion, has the opposite sign to r²SCAN+rVV10."}, {"quantity": "energy for the atom to leave with its ligands", "definition": "[the surface with 3 I on its Sn atom and 3 F fewer] → [the surface without its Sn atom and 4 F] + SnFI₃", "eV": {"r²SCAN+rVV10": 2.32, "HSE06-D3(BJ)": 2.17, "rev-vdW-DF2": 1.73, "RPBE": -0.06, "ωB97M-V": 2.1}, "agreement": "The 4 methods with dispersion agree on the sign, and span 0.59 eV, or 25% of r²SCAN+rVV10's value. RPBE, without dispersion, has the opposite sign to r²SCAN+rVV10."}, {"quantity": "energy for the atom to leave as its plain halide", "definition": "[the starting surface] → [the surface without its Sn atom and 4 F] + SnF₄", "eV": {"r²SCAN+rVV10": 4.56, "HSE06-D3(BJ)": 4.04, "rev-vdW-DF2": 3.28, "RPBE": 1.47, "ωB97M-V": 4.3}, "agreement": "The 4 methods with dispersion agree on the sign, and span 1.28 eV, or 28% of r²SCAN+rVV10's value. RPBE, without dispersion, has the same sign as r²SCAN+rVV10."}, {"quantity": "energy of the whole removal from this site", "definition": "[the starting surface] + 3 HI → [the surface without its Sn atom and 4 F] + SnFI₃ + 3 HF", "eV": {"r²SCAN+rVV10": 2.59, "HSE06-D3(BJ)": 1.67, "rev-vdW-DF2": 1.29, "RPBE": -0.44, "ωB97M-V": 2.29}, "agreement": "The 4 methods with dispersion agree on the sign, and span 1.30 eV, or 50% of r²SCAN+rVV10's value. RPBE, without dispersion, has the opposite sign to r²SCAN+rVV10."}, {"quantity": "energy of the whole removal from the bulk crystal", "definition": "[one Sn atom's share of the bulk crystal] + 3 HI → SnFI₃ + 3 HF", "eV": {"r²SCAN+rVV10": 0.16, "HSE06-D3(BJ)": -0.63, "rev-vdW-DF2": -0.52, "RPBE": -1.61, "ωB97M-V": -0.04}, "agreement": "The 4 methods with dispersion disagree on the sign, and span 0.79 eV, at least twice the size of r²SCAN+rVV10's value. RPBE, without dispersion, has the opposite sign to r²SCAN+rVV10."}, {"quantity": "energy to take up the last ligand from another reagent", "definition": "[the surface with 2 I on its Sn atom and 2 F fewer] + SiI₄ → [the surface with 3 I on its Sn atom and 3 F fewer] + SiFI₃", "eV": {"r²SCAN+rVV10": -0.41, "HSE06-D3(BJ)": -0.47, "rev-vdW-DF2": -0.75, "RPBE": -0.97, "ωB97M-V": -0.46}, "agreement": "The 4 methods with dispersion agree on the sign, and span 0.34 eV, or 83% of r²SCAN+rVV10's value. RPBE, without dispersion, has the same sign as r²SCAN+rVV10."}, {"quantity": "energy of the whole removal from this site by that reagent", "definition": "[the starting surface] + 3 SiI₄ → [the surface without its Sn atom and 4 F] + SnFI₃ + 3 SiFI₃", "eV": {"r²SCAN+rVV10": 0.88, "HSE06-D3(BJ)": 0.54, "rev-vdW-DF2": -0.21, "RPBE": -1.88, "ωB97M-V": 0.57}, "agreement": "The 4 methods with dispersion disagree on the sign, and span 1.09 eV, or 124% of r²SCAN+rVV10's value. RPBE, without dispersion, has the opposite sign to r²SCAN+rVV10."}], "notes": ["In the search for the surface with 2 I on its Sn atom and 2 F fewer, the learned potential met a form 1.36 eV below its own lowest, in which a ligand was no longer bonded to the reacting atom, and which DFT didn't calculate. That form was passed over, so the state may be metastable.", "In the search for the surface with 3 I on its Sn atom and 3 F fewer, the learned potential met a form 1.74 eV below its own lowest, in which a ligand broke up or bonded to another atom than a metal's, and which DFT didn't calculate. That form was passed over, so the state may be metastable.", "With 3 I, the Sn atom has moved 2.0 Å from its site, and is already partly removed."], "states": {"about": "All of these are r²SCAN+rVV10's, unless a key names another method. An atom's number is its place in the cell, and a bonded neighbour is any atom within about 1.3 times the sum of the covalent radii. A slab's gap and edges are those of the whole thin slab at its k-points, surface states and underside included, so they aren't the material's own. Where a molecule has no bound empty level, its LUMO is a state of its box. The dipole is the whole cell's, and is positive where its positive end is on top. Numbers differ from state to state. Positions are those of the reacting atom, its ligands and their bonded neighbours, or of the atoms around a vacancy, with the vacuum along +z.", "each": [{"state": "the starting surface", "formula": "Sn₃₀F₁₂₀", "bonded_neighbours_Å": {"Sn13": "F79 1.87, F80 1.89, F78 2.03, F83 2.03, F117 2.03, F92 2.03"}, "bonds_that_tie_it_to_the_surface_Å": {"Sn13": [2.03, 2.03, 2.03, 2.03]}, "bader_charges_e": {"Sn13": 2.87}, "gap_eV": {"r²SCAN+rVV10": 4.47, "HSE06-D3(BJ)": 5.94}, "band_edges_from_the_vacuum_eV": {"r²SCAN+rVV10": {"highest_filled": -11.32, "lowest_empty": -6.85}, "HSE06-D3(BJ)": {"highest_filled": -12.55, "lowest_empty": -6.61}}, "dipole_e_Å": 0.0, "positions_Å": "Sn13 6.42 0.00 15.54; F78 7.06 1.93 15.56; F79 6.42 0.00 17.41; F80 6.42 0.00 13.65; F83 8.35 -0.64 15.56; F92 5.78 -1.93 15.56; F117 4.49 0.64 15.56"}, {"state": "the surface with 2 I on its Sn atom and 2 F fewer", "formula": "Sn₃₀I₂F₁₁₈", "other_starts_relaxed_by_dft_lie_higher_by_eV": [0.0, 0.46], "bonded_neighbours_Å": {"Sn13": "F79 1.90, F78 2.05, F115 2.10, F82 2.10, I149 2.66, I150 2.81"}, "bonds_that_tie_it_to_the_surface_Å": {"Sn13": [2.05, 2.1, 2.1]}, "ligands'_bonds_to_metal_atoms_Å": ["I: I149–Sn13 2.66", "I: I150–Sn10 2.75, I150–Sn13 2.81"], "rise_from_its_starting_place_Å": 0.58, "bader_charges_e": {"Sn13": 2.27, "I149": -0.2, "I150": -0.21, "sum over the ligands": -0.41}, "gap_eV": {"r²SCAN+rVV10": 1.94, "HSE06-D3(BJ)": 2.7}, "dipole_e_Å": 0.7}, {"state": "the surface with 3 I on its Sn atom and 3 F fewer", "formula": "Sn₃₀I₃F₁₁₇", "other_starts_relaxed_by_dft_lie_higher_by_eV": [0.0, 0.0, 0.32], "bonded_neighbours_Å": {"Sn13": "F78 2.07, F79 2.27, I150 2.64, I148 2.67, I149 2.81"}, "bonds_that_tie_it_to_the_surface_Å": {"Sn13": [2.07, 2.27]}, "ligands'_bonds_to_metal_atoms_Å": ["I: I148–Sn13 2.67", "I: I149–Sn10 2.88, I149–Sn13 2.81", "I: I150–Sn13 2.64"], "rise_from_its_starting_place_Å": 1.8, "bader_charges_e": {"Sn13": 1.71, "I148": -0.17, "I149": -0.18, "I150": -0.17, "sum over the ligands": -0.52}, "gap_eV": {"r²SCAN+rVV10": 1.44, "HSE06-D3(BJ)": 2.14}, "band_edges_from_the_vacuum_eV": {"r²SCAN+rVV10": {"highest_filled": -7.42, "lowest_empty": -5.98}, "HSE06-D3(BJ)": {"highest_filled": -7.9, "lowest_empty": -5.76}}, "dipole_e_Å": 0.84, "positions_Å": "Sn10 7.81 3.93 15.76; Sn13 6.53 -0.94 17.34; F78 5.89 -1.93 15.64; F79 8.26 -0.80 15.87; I148 4.18 -0.91 18.61; I149 7.09 1.80 17.56; I150 8.02 -2.50 18.87"}, {"state": "HI", "formula": "HI", "bonded_neighbours_Å": {"H1": "I2 1.61"}, "bader_charges_e": {"H1": -0.06, "I2": 0.06}}, {"state": "HF", "formula": "HF", "bonded_neighbours_Å": {"H1": "F2 0.92"}, "bader_charges_e": {"H1": 0.72, "F2": -0.72}}, {"state": "the surface without its Sn atom and 4 F", "formula": "Sn₂₉F₁₁₆", "other_starts_relaxed_by_dft_lie_higher_by_eV": [0.0, 0.07, 0.16], "bonded_neighbours_Å": {"F82": "Sn4 1.90", "F78": "Sn21 1.90", "F77": "Sn10 1.86", "F79": "Sn20 1.90", "Sn21": "F113 1.88, F78 1.90, F114 1.92, F123 2.08, F112 2.10, F143 2.13", "Sn15": "F92 1.86, F93 1.88, F102 2.00, F124 2.01, F91 2.04", "Sn10": "F77 1.86, F70 1.88, F67 2.00, F68 2.01, F69 2.04", "Sn20": "F105 1.89, F79 1.90, F111 2.02, F75 2.03, F99 2.04, F110 2.04"}, "gap_eV": {"r²SCAN+rVV10": 3.42, "HSE06-D3(BJ)": 4.88}, "dipole_e_Å": 0.05, "positions_Å": "Sn10 7.72 16.62 15.20; Sn15 5.11 9.08 15.18; Sn20 5.14 15.41 11.73; Sn21 2.71 14.12 15.61; F77 7.22 15.30 16.40; F78 4.50 13.52 15.63; F79 5.30 15.49 13.62; F82 8.34 12.18 15.63"}, {"state": "SnFI₃", "formula": "SnI₃F", "bonded_neighbours_Å": {"Sn1": "F2 1.91, I5 2.66, I3 2.66, I4 2.66"}, "bader_charges_e": {"Sn1": 1.65, "F2": -0.71, "I3": -0.31, "I4": -0.31, "I5": -0.31}, "homo_lumo_gap_eV": {"r²SCAN+rVV10": 3.12, "HSE06-D3(BJ)": 3.8}, "positions_Å": "Sn1 7.85 7.99 7.89; F2 6.55 8.95 8.93; I3 9.01 9.82 6.35; I4 6.46 6.19 6.51; I5 9.51 6.90 9.66"}, {"state": "SnF₄", "formula": "SnF₄", "bonded_neighbours_Å": {"Sn1": "F5 1.88, F4 1.88, F2 1.88, F3 1.88"}, "bader_charges_e": {"Sn1": 2.72, "F5": -0.68}}, {"state": "SiI₄", "formula": "SiI₄", "bonded_neighbours_Å": {"Si1": "I5 2.44, I3 2.44, I2 2.44, I4 2.44"}, "bader_charges_e": {"Si1": 2.04, "I5": -0.51}}, {"state": "SiFI₃", "formula": "SiI₃F", "bonded_neighbours_Å": {"Si1": "F2 1.58, I5 2.42, I3 2.42, I4 2.42"}, "bader_charges_e": {"Si1": 2.5, "F2": -0.87, "I5": -0.54}}]}, "run_times": ["r²SCAN+rVV10 relaxation in our DFT code, with the learned potential PET-MAD choosing the steps, 17 runs (145 to 150 atoms): 55 to 238 s each on 16 vCPUs (AMD EPYC, Intel Xeon).", "r²SCAN+rVV10 single point in our DFT code, with a search for lower electronic states, 17 runs (145 to 150 atoms): 74 to 263 s each on 16 vCPUs (AMD EPYC, AMD EPYC 9755, Intel Xeon, Intel Xeon 6975P-C).", "search for low forms with the learned potential PET-MAD and D3(BJ), 9 runs (145 to 150 atoms): 1,527 to 8,498 s each on 16 vCPUs (AMD EPYC, Intel Xeon).", "search for low forms with the learned potential PET-MAD and D3(BJ) (150 atoms): 3,029 s on 32 vCPUs (AMD EPYC).", "rev-vdW-DF2 single point in our DFT code, with a search for lower electronic states, 5 runs (145 to 150 atoms): 54 to 177 s each on 16 vCPUs (AMD EPYC, AMD EPYC 9755, Intel Xeon).", "RPBE single point in our DFT code, with a search for lower electronic states, 5 runs (145 to 150 atoms): 41 to 105 s each on 16 vCPUs (AMD EPYC, Intel Xeon, Intel Xeon 6975P-C).", "HSE06-D3(BJ) single point in our DFT code, with a search for lower electronic states, 2 runs (145 to 150 atoms): 19 to 20 s each on one H200.", "ωB97M-V single point in our DFT code, with a search for lower electronic states, 2 runs (145 to 150 atoms): 34 to 40 s each on one H200.", "HSE06-D3(BJ) single point in our DFT code, with a search for lower electronic states, 2 runs (145 to 150 atoms): 523 to 587 s each on 16 vCPUs (Intel Xeon, Intel Xeon 6975P-C).", "ωB97M-V single point in our DFT code, with a search for lower electronic states, 2 runs (145 to 150 atoms): 1,337 to 1,394 s each on 16 vCPUs (AMD EPYC).", "HSE06-D3(BJ) single point in our DFT code, with a search for lower electronic states (150 atoms): 23 s on one H100.", "ωB97M-V single point in our DFT code, with a search for lower electronic states (150 atoms): 51 s on one H100.", "search for a molecule's low forms with the learned potential OrbMol-v2, 6 runs (2 to 5 atoms): 9 to 16 s each on 8 vCPUs (AMD EPYC).", "r²SCAN+rVV10 relaxation of a molecule in our DFT code, with the learned potential OrbMol-v2 choosing the steps, 6 runs (2 to 5 atoms): 12 to 27 s each on 16 vCPUs (AMD EPYC, Intel Xeon).", "r²SCAN+rVV10 single point of a molecule in our DFT code, with a search for lower electronic states, 6 runs (2 to 5 atoms): 32 to 159 s each on 8 vCPUs (AMD EPYC, Intel Xeon).", "rev-vdW-DF2 single point of a molecule in our DFT code, with a search for lower electronic states, 6 runs (2 to 5 atoms): 18 to 33 s each on 8 vCPUs (AMD EPYC, AMD EPYC 9755).", "RPBE single point of a molecule in our DFT code, with a search for lower electronic states, 6 runs (2 to 5 atoms): 9 to 19 s each on 8 vCPUs (AMD EPYC, AMD EPYC 9755).", "HSE06-D3(BJ) single point of a molecule in our DFT code, with a search for lower electronic states, 2 runs (2 atoms): 19 to 23 s each on 8 vCPUs (AMD EPYC).", "ωB97M-V single point of a molecule in our DFT code, with a search for lower electronic states, 2 runs (2 atoms): 66 to 90 s each on 8 vCPUs (AMD EPYC).", "HSE06-D3(BJ) single point of a molecule in our DFT code, with a search for lower electronic states (5 atoms): 9 s on one H100.", "ωB97M-V single point of a molecule in our DFT code, with a search for lower electronic states (5 atoms): 13 s on one H100.", "HSE06-D3(BJ) single point of a molecule in our DFT code, with a search for lower electronic states, 3 runs (5 atoms): 10 to 17 s each on one H200.", "ωB97M-V single point of a molecule in our DFT code, with a search for lower electronic states, 3 runs (5 atoms): 13 to 20 s each on one H200.", "r²SCAN+rVV10 single point of the bulk crystal in our DFT code, with a search for lower electronic states (5 atoms): 7 s on 16 vCPUs (AMD EPYC).", "rev-vdW-DF2 single point of the bulk crystal in our DFT code, with a search for lower electronic states (5 atoms): 5 s on 16 vCPUs (AMD EPYC).", "RPBE single point of the bulk crystal in our DFT code, with a search for lower electronic states (5 atoms): 6 s on 16 vCPUs (AMD EPYC).", "HSE06-D3(BJ) single point of the bulk crystal in our DFT code, with a search for lower electronic states (5 atoms): 16 s on one H200.", "ωB97M-V single point of the bulk crystal in our DFT code, with a search for lower electronic states (5 atoms): 18 s on one H100."]}